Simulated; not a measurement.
{"material": "amorphous Sb₁₈In₁₂Ge₁₁Te₅₉", "family": "selector and phase-change alloys", "design": {"base": "Te", "second": "Sb", "second_percent": 18, "third": "Ge", "third_percent": 11, "fourth": "In", "fourth_percent": 12}, "nominal_atomic_percent": {"Ge": 11.0, "In": 12.0, "Sb": 18.0, "Te": 59.0}, "method": "One cell of this glass, which learned potentials quenched from the melt and DFT then relaxed. One cell's values scatter about the glass's. The melts were cooled under a load, which was chosen to bring six trial glasses near their measured densities. So fast a quench leaves more disorder than a real glass has, and the composition may really crystallise or unmix. VASP then calculated the cells in r²SCAN+rVV10 at one k-point, without spin. A cell counts as relaxed if no force is over 0.15 eV/Å. A learned potential proposes how the ions follow a strain or a field, and directions in which it slides are pinned. That can leave one cell's modulus a fifth too high. The moduli are Voigt's averages, an upper bound. Neighbours are counted within 0.4 Å of the sum of their covalent radii but not across four-membered rings, and their means are over the atoms. The mean bond length averages each kind of bond's median. The formation energy is from the elements' crystals and molecules, whose runs had their own cutoff and k-meshes, with no correction. The electrons' responses are plain r²SCAN's. The spectrum is of independent electrons on a finer mesh, with the empty bands raised by HSE06's shift. Tauc's line is fitted where α is 100,000 to 400,000 per cm. The index is at 1550 nm, from that spectrum alone. The index leaves out the defects' absorption, below the Tauc gap or under 0.25 eV in r²SCAN. A nearly gapless cell's index can be a fifth from the others'.", "check_against_measurements": {"summary": "Against measurements on chalcogenide films and glasses, this method's mean error, and its root-mean-square error in a change, were: density 3% low and 4% (32 cases, and 1 with no value); Young's modulus 14% low and 20% (32 cases); index 7% high and 11% (18 cases); dielectric constant κ 4% high and 24% (8 cases, and 2 with no value); Tauc gap 22% low and 29% (27 cases). Over amorphous materials of all sorts, they were 1% high and 2% for 50 bond lengths, and 1% high and 13% for 53 coordination numbers. Between like materials the Tauc gap did no better than predicting no change. There were too few cases to judge dielectric constant κ. No formation energy or thermal conductivity was compared.", "properties": {"density": {"bar": "met", "least_change_taken_as_resolved": "10%"}, "Young's modulus": {"bar": "missed, with an error in a change of 20%, against a bar of 13% and 44% for predicting no change", "least_change_taken_as_resolved": "22%"}, "refractive index": {"bar": "missed, with an error in a change of 11%, against a bar of 3.5% and 22% for predicting no change", "least_change_taken_as_resolved": "13%"}, "mean bond length": {"bar": "missed, with an error in a change of 2.7% among films, against a bar of 2% and 22% for predicting no change", "least_change_taken_as_resolved": "4%"}, "mean coordination number": {"bar": "missed, with an error in a change of 13% (15% among films), against a bar of 10% and 69% for predicting no change", "least_change_taken_as_resolved": "17%"}}, "failed": {"Tauc gap, between like materials": "an error in a change of 29%, against a bar of 9% and 24% for predicting no change"}}, "atoms_in_the_cell": {"Ge": 11, "In": 12, "Sb": 18, "Te": 59}, "density_g_per_cm3": 5.807, "youngs_modulus_gpa": 23.921, "mean_coordination": 2.98, "mean_bond_length_angstrom": 2.878, "formation_energy_ev_per_atom": -0.073, "static_dielectric_constant": 44.544, "refractive_index": 4.835, "tauc_gap_ev": 0.65, "bulk_modulus_gpa": 18.664, "shear_modulus_gpa": 9.297, "electronic_dielectric_constant": 17.562, "hse06_gap_between_levels_at_gamma_ev": 0.862, "failures": [], "structure_from_the_learned_potential": {"cubic_cell_side_angstrom": 14.91, "positions_angstrom": {"Ge": [[4.478, 7.199, 7.173], [7.165, 10.018, 7.785], [6.275, 14.516, 6.359], [0.111, 10.206, 7.309], [14.018, 6.829, 0.744], [8.248, 0.246, 9.809], [3.224, 5.476, 0.312], [2.259, 12.414, 2.58], [8.918, 1.136, 3.065], [6.509, 4.592, 4.013], [8.539, 13.809, 7.224]], "In": [[6.23, 12.742, 1.669], [14.882, 14.099, 6.158], [12.834, 10.964, 11.143], [12.954, 13.253, 2.051], [5.266, 3.304, 8.627], [1.033, 1.568, 2.854], [4.133, 1.567, 0.517], [4.859, 14.185, 11.582], [5.481, 8.721, 3.621], [14.898, 14.615, 10.212], [1.307, 6.128, 3.943], [9.438, 3.026, 6.711]], "Sb": [[7.307, 4.519, 14.773], [14.508, 9.575, 3.646], [11.067, 10.4, 7.712], [11.479, 4.258, 13.927], [9.315, 7.912, 13.469], [14.688, 2.831, 5.993], [1.081, 6.91, 12.062], [9.062, 11.575, 11.37], [4.689, 11.27, 6.35], [12.293, 6.138, 4.561], [5.322, 9.995, 10.862], [6.866, 8.702, 14.874], [10.778, 6.632, 8.257], [8.889, 4.053, 10.872], [2.166, 3.637, 11.118], [2.136, 10.306, 13.672], [11.751, 13.947, 12.561], [1.321, 4.673, 7.673]], "Te": [[13.137, 11.44, 5.628], [6.601, 2.288, 2.521], [14.876, 11.404, 1.347], [14.027, 8.397, 13.392], [9.961, 0.404, 5.444], [10.592, 12.165, 2.975], [5.808, 6.399, 1.985], [4.693, 5.952, 9.438], [10.064, 6.196, 0.647], [3.637, 7.981, 13.112], [13.52, 0.331, 3.885], [11.258, 5.708, 11.503], [6.454, 2.266, 6.305], [9.268, 4.698, 4.158], [4.11, 13.838, 7.676], [4.745, 3.698, 13.582], [2.145, 1.082, 5.388], [10.301, 1.949, 9.43], [3.606, 5.411, 5.381], [9.055, 13.896, 1.454], [3.214, 3.519, 2.365], [5.084, 13.626, 4.105], [1.478, 7.832, 1.746], [3.035, 9.847, 4.462], [10.444, 8.005, 5.793], [14.658, 12.726, 12.351], [12.303, 8.458, 2.336], [8.735, 11.377, 6.035], [6.399, 1.999, 10.856], [9.178, 2.595, 13.623], [8.29, 5.303, 8.199], [12.796, 1.723, 11.77], [13.578, 0.918, 8.009], [6.784, 11.059, 13.224], [6.775, 7.71, 5.99], [7.561, 10.208, 2.352], [12.118, 4.284, 6.885], [6.036, 14.697, 14.492], [12.032, 0.35, 0.264], [2.002, 0.935, 11.951], [14.574, 4.345, 10.008], [14.533, 7.307, 5.923], [2.65, 2.291, 8.527], [1.924, 14.681, 0.875], [3.017, 11.585, 11.306], [14.508, 1.182, 13.936], [11.301, 12.815, 9.479], [7.119, 6.304, 12.505], [1.042, 12.582, 8.299], [0.864, 4.698, 13.8], [8.853, 14.293, 12.36], [9.165, 8.93, 9.538], [3.892, 11.045, 0.92], [13.484, 9.006, 9.26], [10.762, 2.94, 2.55], [14.397, 4.13, 3.113], [11.185, 10.959, 13.484], [6.694, 12.267, 9.644], [3.426, 9.372, 8.275]]}}, "structure_relaxed_by_dft": {"cubic_cell_side_angstrom": 15.04, "positions_angstrom": {"Ge": [[4.56, 7.179, 7.186], [7.274, 10.039, 7.924], [6.382, 14.635, 6.508], [0.132, 10.398, 7.299], [14.271, 6.955, 0.777], [8.097, 0.261, 9.863], [3.159, 5.516, 0.305], [2.242, 12.646, 2.455], [8.957, 1.14, 3.028], [6.565, 4.821, 4.117], [8.731, 13.95, 7.29]], "In": [[6.256, 12.798, 1.813], [14.932, 14.19, 6.173], [12.923, 10.988, 11.228], [12.998, 13.525, 1.979], [5.302, 3.224, 8.835], [1.16, 1.31, 2.833], [4.394, 1.617, 0.732], [4.963, 14.117, 11.877], [5.571, 8.787, 3.645], [14.901, 14.756, 10.308], [1.382, 6.399, 4.101], [9.44, 3.067, 6.717]], "Sb": [[7.367, 4.64, 14.887], [14.735, 9.832, 3.527], [11.154, 10.49, 7.79], [11.44, 4.388, 14.127], [9.405, 8.053, 13.464], [14.904, 2.815, 5.99], [1.126, 6.874, 12.084], [9.069, 11.666, 11.475], [4.827, 11.313, 6.471], [12.546, 6.214, 4.527], [5.272, 9.928, 10.983], [6.988, 8.842, 14.978], [11.026, 6.644, 8.256], [8.907, 4.092, 10.949], [2.203, 3.59, 11.272], [2.093, 10.25, 13.834], [11.798, 14.011, 12.594], [1.33, 4.695, 7.741]], "Te": [[13.311, 11.652, 5.619], [6.619, 2.346, 2.774], [14.963, 11.664, 1.211], [14.289, 8.48, 13.462], [10.03, 0.478, 5.382], [10.762, 12.323, 3.097], [5.743, 6.433, 2.018], [4.856, 5.932, 9.458], [10.052, 6.414, 0.631], [3.66, 7.958, 13.284], [13.678, 0.475, 3.824], [11.298, 5.679, 11.629], [6.465, 2.298, 6.458], [9.366, 4.719, 4.143], [4.101, 13.859, 7.712], [4.761, 3.757, 13.826], [2.182, 0.987, 5.446], [10.207, 1.929, 9.415], [3.605, 5.351, 5.445], [9.079, 13.929, 1.58], [2.98, 3.507, 2.345], [5.15, 13.678, 4.281], [1.595, 8.004, 1.818], [3.148, 9.987, 4.568], [10.676, 8.221, 5.91], [14.755, 12.754, 12.439], [12.535, 8.608, 2.289], [8.777, 11.486, 6.117], [6.369, 2.003, 11.128], [9.212, 2.657, 13.689], [8.476, 5.464, 8.273], [12.918, 1.569, 11.792], [13.677, 1.013, 7.974], [6.773, 11.172, 13.319], [6.865, 7.681, 5.968], [7.693, 10.246, 2.377], [12.23, 4.328, 6.857], [6.223, 14.809, 14.79], [11.956, 0.473, 0.229], [1.936, 0.887, 12.053], [14.741, 4.393, 10.168], [14.64, 7.554, 5.978], [2.636, 2.31, 8.622], [2.106, 14.809, 0.692], [2.882, 11.485, 11.394], [14.546, 1.111, 14.055], [11.471, 12.963, 9.681], [7.153, 6.338, 12.608], [1.041, 12.738, 8.412], [0.852, 4.693, 13.887], [8.891, 14.443, 12.367], [9.346, 9.033, 9.61], [3.931, 11.156, 0.932], [13.629, 9.133, 9.246], [10.801, 2.92, 2.413], [14.579, 4.456, 3.201], [11.217, 10.904, 13.542], [6.638, 12.18, 9.73], [3.498, 9.357, 8.39]]}}, "run_times": ["melt and quench on a learned NEP in LAMMPS, and an anneal on PET-MAD-S 1.6, 6 runs (100 atoms): 1,054 to 1,991 s each on 4 vCPUs (AMD EPYC).", "r²SCAN+rVV10 relaxation in VASP, 6 runs (100 atoms): 465 to 1,990 s each on 16 vCPUs (AMD EPYC).", "r²SCAN response to a field in VASP, 3 runs (100 atoms): 2,291 to 4,018 s each on 16 vCPUs (AMD EPYC, Intel Xeon).", "r²SCAN+rVV10 force constants in VASP, 3 runs (100 atoms): 695 to 1,194 s each on 16 vCPUs (AMD EPYC).", "r²SCAN+rVV10 elastic constants in VASP, 6 runs (100 atoms): 929 to 2,930 s each on 16 vCPUs (AMD EPYC, Intel Xeon).", "HSE06 levels in VASP, 4 runs (100 atoms): 191 to 269 s each on 16 vCPUs (AMD EPYC, Intel Xeon).", "r²SCAN optical spectrum in VASP, 4 runs (100 atoms): 419 to 938 s each on 16 vCPUs (AMD EPYC, Intel Xeon).", "r²SCAN response to a field in VASP, with no result: 62 s on 16 vCPUs (Intel Xeon)."]}